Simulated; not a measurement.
{"material": "amorphous Ti₁O₁.₇₁N₀.₁₉ on SiGe₃", "family": "amorphous insulators on silicon, germanium and other cubic channels", "design": {"channel": "SiGe3", "host": "Ti", "guest": null, "share": 0.1, "nitrogen": 0.1}, "what": "one periodic stack of amorphous Ti₁O₁.₇₁N₀.₁₉ and SiGe₃(001), with two interfaces", "formula": "Ti44Ge64N10O89Si24", "method": "A stack is periodic, with two abrupt interfaces on SiGe₃(001), and has no native oxide, interlayer, hydrogen or fixed charge. The insulator has just enough extra anions to take the electrons of the faces' cut bonds. The channel is an unstrained, ordered cell of eight atoms, and not a random alloy. The insulator was melted and quenched between the faces by the learned potential PET-MAD, with every mass set to 25 u, under restraints that keep the channel whole, its back bonds free of anions, the anions apart and the film unpolarised. Then r²SCAN relaxed it for up to about eight steps at one k-point, with the channel's inner planes held, and lined up the two sides by the potentials at their atoms. The insulator's edges are medians over 6 cells of the glass alone, which PET-MAD quenched and r²SCAN relaxed. They are from PBE0 with 1/ε∞ of exact exchange, in one snapshot of PET-MAD's zero-point and 300 K vibrations. The channel's edges are HSE06's at r²SCAN's lattice, with the valence edge raised as spin–orbit coupling raises r²SCAN's. The code is our DFT code, but for the channel's lattice and spin–orbit shift and the glass's ε∞, which are VASP's.", "check_against_measurements": {"summary": "This method failed its check, against internal photoemission from one group on 12 channels and photoemission from seven groups on silicon. Between channels, a change in the insulator's conduction edge over the channel's valence edge was 0.68 eV off (root mean square), where 0.5 was allowed and predicting no change gives 0.70. A change of insulator was 0.69 eV off for electrons, against 0.64, and 0.87 for holes, against 0.92. Without silica, both were about twice as far off as predicting no change. Against internal photoemission, the conduction edges of insulators other than silica lay 0.5 eV too low on silicon, on average, and 0.5 eV too high on germanium. Barriers for holes were 0.7 eV too high on average, and Al₂O₃'s and HfO₂'s on silicon 0.9 to 2.3 eV too high. Nine of the alloy channels weren't compared, SiGe among them. The channel's gap, which the barrier for electrons subtracts, is unchecked, as are the density, the permittivity and the bonds.", "properties": {}}, "caveats": ["The potential feels no long-range field, and it sets where the ions near the interface end up, and so the interface's dipole. Melting eight pairs again in r²SCAN moved their mean barriers by up to 0.7 eV, and the standard errors leave that out.", "A stack has a gap if r²SCAN gives it over 0.3 eV at its one k-point. The others are averaged in, and the mean is unsound if they are the majority.", "By our own rule, a cell is partly crystallised if its cations' strongest Bragg peak is over half a perfect crystal's. Glassy ones have 0.15 to 0.4 of it, and some lie between.", "The hybrid's gaps of these glasses can miss those of real films by about 2 eV either way. Silica's is 9.9 eV against a measured 8.9 (Afanas'ev and Stesmans, 2000)."], "this_stack": {"electron_barrier_ev": 0.797, "hole_barrier_ev": 2.297, "r2scan_gap_at_one_k_point_ev": 0.479}, "mean_of_all_stacks": {"electron_barrier_ev": 0.588, "hole_barrier_ev": 2.506, "percent_with_a_gap": 90.0}, "partly_crystallised": false, "strongest_bragg_peak_of_the_cations": 0.224, "mean_atom_of_the_channel_faces": {"bonds_to_insulator_anions": 1.938, "bonds_to_insulator_cations": 0.062, "bonds_along_the_face": 0.0, "share_with_under_four_bonds": 0.062}, "largest_force_left_ev_angstrom": 0.098, "quench_ps": 14.7, "structure_from_learned_potential": {"lattice_angstrom": [[11.229, 0.0, 0.0], [0.0, 11.229, 0.0], [0.0, 0.0, 30.96]], "sites_fractional": [["Ge", 0.0487, 0.0434, 0.4616], ["Ge", 0.2881, 0.309, 0.4605], ["Ge", 0.9818, 0.4811, 0.4456], ["Ge", 0.2673, 0.7559, 0.4523], ["Ge", 0.475, 0.9943, 0.4525], ["Ge", 0.7713, 0.2817, 0.4476], ["Ge", 0.5041, 0.5031, 0.4495], ["Ge", 0.696, 0.7309, 0.4556], ["Ge", 0.36, 0.1394, 0.4108], ["Ge", 0.3766, 0.6233, 0.4037], ["Ge", 0.8817, 0.1161, 0.4126], ["Ge", 0.8622, 0.6346, 0.41], ["Si", 0.1328, 0.3731, 0.4068], ["Si", 0.1241, 0.8837, 0.4123], ["Si", 0.6301, 0.3859, 0.4028], ["Si", 0.6174, 0.8818, 0.4071], ["Si", 0.2474, 0.0008, 0.3651], ["Si", 0.2477, 0.4995, 0.3622], ["Si", 0.7504, 0.0009, 0.3649], ["Si", 0.7528, 0.5065, 0.3612], ["Ge", 0.0014, 0.2464, 0.3644], ["Ge", 0.002, 0.7555, 0.3661], ["Ge", 0.5013, 0.2506, 0.3641], ["Ge", 0.501, 0.7544, 0.3615], ["Ge", 0.1264, 0.1236, 0.3174], ["Ge", 0.3736, 0.3764, 0.3174], ["Ge", 0.1264, 0.6236, 0.3174], ["Ge", 0.3736, 0.8764, 0.3174], ["Ge", 0.6264, 0.1236, 0.3174], ["Ge", 0.8736, 0.3764, 0.3174], ["Ge", 0.6264, 0.6236, 0.3174], ["Ge", 0.8736, 0.8764, 0.3174], ["Ge", 0.0014, 0.9986, 0.271], ["Ge", 0.2486, 0.2514, 0.271], ["Ge", 0.0014, 0.4986, 0.271], ["Ge", 0.2486, 0.7514, 0.271], ["Ge", 0.5014, 0.9986, 0.271], ["Ge", 0.7486, 0.2514, 0.271], ["Ge", 0.5014, 0.4986, 0.271], ["Ge", 0.7486, 0.7514, 0.271], ["Ge", 0.3736, 0.1236, 0.2257], ["Ge", 0.3736, 0.6236, 0.2257], ["Ge", 0.8736, 0.1236, 0.2257], ["Ge", 0.8736, 0.6236, 0.2257], ["Si", 0.1264, 0.3764, 0.2257], ["Si", 0.1264, 0.8764, 0.2257], ["Si", 0.6264, 0.3764, 0.2257], ["Si", 0.6264, 0.8764, 0.2257], ["Si", 0.2486, 0.9986, 0.1813], ["Si", 0.2486, 0.4986, 0.1813], ["Si", 0.7486, 0.9986, 0.1813], ["Si", 0.7486, 0.4986, 0.1813], ["Ge", 0.0014, 0.2514, 0.1813], ["Ge", 0.0014, 0.7514, 0.1813], ["Ge", 0.5014, 0.2514, 0.1813], ["Ge", 0.5014, 0.7514, 0.1813], ["Ge", 0.1264, 0.1236, 0.136], ["Ge", 0.3736, 0.3764, 0.136], ["Ge", 0.1264, 0.6236, 0.136], ["Ge", 0.3736, 0.8764, 0.136], ["Ge", 0.6264, 0.1236, 0.136], ["Ge", 0.8736, 0.3764, 0.136], ["Ge", 0.6264, 0.6236, 0.136], ["Ge", 0.8736, 0.8764, 0.136], ["Ge", 0.9992, 0.002, 0.0897], ["Ge", 0.2523, 0.2478, 0.0901], ["Ge", 0.9973, 0.5008, 0.0866], ["Ge", 0.2471, 0.7536, 0.0884], ["Ge", 0.5055, 0.9957, 0.0881], ["Ge", 0.7494, 0.2512, 0.0873], ["Ge", 0.4974, 0.5018, 0.0895], ["Ge", 0.758, 0.7436, 0.0886], ["Ge", 0.3757, 0.1196, 0.0436], ["Ge", 0.3699, 0.6266, 0.0431], ["Ge", 0.8736, 0.1206, 0.0417], ["Ge", 0.8739, 0.6212, 0.0352], ["Si", 0.1266, 0.3711, 0.0464], ["Si", 0.1272, 0.8846, 0.0446], ["Si", 0.6233, 0.3806, 0.0445], ["Si", 0.6393, 0.8727, 0.0457], ["Si", 0.2384, 0.0149, 0.9991], ["Si", 0.2596, 0.4783, 0.0036], ["Si", 0.7641, 0.9814, 0.9978], ["Si", 0.7165, 0.5098, 0.9947], ["Ge", 0.032, 0.2238, 0.9993], ["Ge", 0.9854, 0.7915, 0.9953], ["Ge", 0.476, 0.2732, 0.9995], ["Ge", 0.5335, 0.7263, 0.003], ["Ti", 0.9101, 0.9002, 0.9106], ["O", 0.5077, 0.7841, 0.9494], ["O", 0.3617, 0.383, 0.9914], ["O", 0.376, 0.2558, 0.7136], ["O", 0.5606, 0.784, 0.7432], ["Ti", 0.3821, 0.096, 0.7157], ["N", 0.5295, 0.0351, 0.691], ["O", 0.6429, 0.9417, 0.7879], ["Ti", 0.6327, 0.9372, 0.7239], ["N", 0.398, 0.074, 0.78], ["Ti", 0.5418, 0.3828, 0.6005], ["O", 0.5573, 0.6077, 0.8021], ["Ti", 0.5551, 0.6395, 0.9121], ["O", 0.6879, 0.8286, 0.6812], ["O", 0.1718, 0.0788, 0.8236], ["O", 0.6867, 0.5626, 0.8885], ["O", 0.2933, 0.7253, 0.7119], ["O", 0.7678, 0.4467, 0.7888], ["O", 0.5776, 0.3992, 0.7351], ["O", 0.8823, 0.378, 0.4697], ["Ti", 0.7319, 0.889, 0.5582], ["Ti", 0.9419, 0.2182, 0.8982], ["Ti", 0.8849, 0.0495, 0.6838], ["Ti", 0.6598, 0.0669, 0.9046], ["O", 0.7127, 0.4253, 0.6202], ["O", 0.0629, 0.5487, 0.4878], ["O", 0.0465, 0.8805, 0.8653], ["O", 0.3771, 0.8758, 0.4724], ["O", 0.2021, 0.5874, 0.638], ["O", 0.5533, 0.2721, 0.6566], ["O", 0.4372, 0.5216, 0.9055], ["O", 0.3802, 0.203, 0.8592], ["O", 0.1527, 0.6297, 0.8729], ["O", 0.2255, 0.3341, 0.7946], ["O", 0.1476, 0.3021, 0.6171], ["Ti", 0.6076, 0.1066, 0.6363], ["O", 0.2884, 0.8997, 0.8718], ["O", 0.4666, 0.7099, 0.6503], ["Ti", 0.3039, 0.9627, 0.8133], ["O", 0.5641, 0.512, 0.5649], ["Ti", 0.3308, 0.8348, 0.5342], ["N", 0.869, 0.6445, 0.6347], ["O", 0.9702, 0.8347, 0.7835], ["O", 0.8935, 0.0366, 0.8167], ["O", 0.5853, 0.3489, 0.8739], ["O", 0.4168, 0.3258, 0.5697], ["Ti", 0.2633, 0.5463, 0.9053], ["O", 0.3026, 0.7193, 0.9208], ["N", 0.0025, 0.167, 0.6872], ["O", 0.5328, 0.7593, 0.8693], ["O", 0.7487, 0.0442, 0.5403], ["Ti", 0.5003, 0.8205, 0.6034], ["O", 0.6281, 0.1898, 0.7678], ["O", 0.8629, 0.3914, 0.8689], ["O", 0.6845, 0.2498, 0.4937], ["O", 0.7598, 0.951, 0.8926], ["O", 0.2546, 0.0663, 0.6808], ["Ti", 0.9691, 0.6794, 0.7747], ["O", 0.1262, 0.6377, 0.7671], ["O", 0.7108, 0.8122, 0.5058], ["O", 0.2732, 0.1403, 0.5932], ["N", 0.5977, 0.6147, 0.4785], ["Ti", 0.1075, 0.4648, 0.6158], ["O", 0.9807, 0.4307, 0.6586], ["O", 0.2253, 0.2537, 0.5095], ["O", 0.8932, 0.6688, 0.7246], ["O", 0.4671, 0.3509, 0.8029], ["O", 0.1994, 0.5247, 0.9589], ["Ti", 0.2636, 0.2896, 0.5657], ["Ti", 0.3279, 0.5983, 0.673], ["Ti", 0.2766, 0.7299, 0.7685], ["O", 0.8058, 0.3521, 0.7027], ["O", 0.3964, 0.8148, 0.7993], ["Ti", 0.4353, 0.3316, 0.8942], ["O", 0.0621, 0.7972, 0.9429], ["O", 0.3509, 0.8678, 0.5933], ["O", 0.1962, 0.9298, 0.534], ["Ti", 0.629, 0.1431, 0.5312], ["O", 0.4633, 0.5651, 0.7163], ["N", 0.0225, 0.4049, 0.7579], ["Ti", 0.5729, 0.684, 0.6963], ["Ti", 0.8421, 0.7536, 0.6778], ["O", 0.9962, 0.2822, 0.9478], ["O", 0.6773, 0.0545, 0.9656], ["O", 0.432, 0.4627, 0.6422], ["O", 0.19, 0.8795, 0.7836], ["O", 0.9267, 0.8935, 0.6754], ["O", 0.0668, 0.0192, 0.6057], ["O", 0.76, 0.4209, 0.9567], ["O", 0.4883, 0.2529, 0.9424], ["Ti", 0.8046, 0.4917, 0.6567], ["Ti", 0.9141, 0.382, 0.8068], ["O", 0.0587, 0.7396, 0.5562], ["O", 0.662, 0.7575, 0.5893], ["Ti", 0.4738, 0.4975, 0.7768], ["Ti", 0.4049, 0.8858, 0.9167], ["Ti", 0.2072, 0.249, 0.8406], ["O", 0.2546, 0.4699, 0.7088], ["O", 0.2112, 0.4647, 0.5638], ["Ti", 0.0354, 0.9591, 0.8148], ["N", 0.399, 0.4115, 0.4769], ["O", 0.8794, 0.8518, 0.5757], ["Ti", 0.1817, 0.4692, 0.7602], ["Ti", 0.7289, 0.3766, 0.9], ["O", 0.9661, 0.065, 0.907], ["O", 0.3112, 0.9493, 0.9609], ["O", 0.4843, 0.7565, 0.5469], ["Ti", 0.6267, 0.6421, 0.5415], ["O", 0.7609, 0.0962, 0.6474], ["O", 0.8455, 0.2422, 0.7852], ["N", 0.618, 0.6091, 0.9742], ["O", 0.5064, 0.001, 0.9035], ["Ti", 0.0496, 0.9185, 0.557], ["O", 0.3221, 0.5656, 0.7865], ["O", 0.0073, 0.5331, 0.5767], ["O", 0.98, 0.9822, 0.509], ["O", 0.8705, 0.7404, 0.8938], ["O", 0.0463, 0.2713, 0.8516], ["N", 0.8704, 0.8947, 0.9729], ["O", 0.1443, 0.1159, 0.9832], ["Ti", 0.9047, 0.6728, 0.5769], ["Ti", 0.4692, 0.3694, 0.6907], ["O", 0.7374, 0.7388, 0.8189], ["Ti", 0.9703, 0.3229, 0.7043], ["O", 0.5875, 0.9695, 0.5999], ["Ti", 0.7424, 0.0753, 0.7959], ["Ti", 0.5769, 0.7722, 0.8101], ["O", 0.2662, 0.3846, 0.8843], ["Ti", 0.1666, 0.7783, 0.8962], ["O", 0.6058, 0.2124, 0.5848], ["O", 0.5149, 0.0511, 0.5034], ["Ti", 0.7188, 0.3301, 0.7536], ["Ti", 0.162, 0.1251, 0.6344], ["Ti", 0.1389, 0.5962, 0.5346], ["O", 0.9316, 0.5784, 0.8211], ["O", 0.7801, 0.0293, 0.7322], ["O", 0.7928, 0.614, 0.5421], ["N", 0.2568, 0.6995, 0.5083], ["O", 0.7685, 0.211, 0.9059], ["O", 0.6983, 0.5896, 0.689], ["Ti", 0.8096, 0.6408, 0.8562], ["O", 0.6326, 0.1185, 0.8425], ["Ti", 0.4978, 0.1886, 0.8097]]}, "structure_after_r2scan": {"lattice_angstrom": [[11.229, 0.0, 0.0], [0.0, 11.229, 0.0], [0.0, 0.0, 30.96]], "sites_fractional": [["Ge", 0.0556, 0.0399, 0.471], ["Ge", 0.2933, 0.3042, 0.4591], ["Ge", 0.9807, 0.4743, 0.4469], ["Ge", 0.2672, 0.7531, 0.4503], ["Ge", 0.4788, 0.9846, 0.4536], ["Ge", 0.7726, 0.2705, 0.4491], ["Ge", 0.5076, 0.5007, 0.4495], ["Ge", 0.7016, 0.721, 0.4517], ["Ge", 0.3665, 0.1321, 0.4115], ["Ge", 0.377, 0.6217, 0.4024], ["Ge", 0.8878, 0.1054, 0.4138], ["Ge", 0.8661, 0.6269, 0.4089], ["Si", 0.1336, 0.3717, 0.4075], ["Si", 0.1186, 0.8828, 0.4127], ["Si", 0.6322, 0.3779, 0.4035], ["Si", 0.62, 0.8769, 0.4066], ["Si", 0.2457, 0.9986, 0.3657], ["Si", 0.2468, 0.4971, 0.3622], ["Si", 0.7511, 0.0015, 0.3652], ["Si", 0.751, 0.5022, 0.3616], ["Ge", 0.0007, 0.244, 0.3654], ["Ge", 0.0029, 0.7537, 0.3657], ["Ge", 0.5004, 0.2488, 0.3641], ["Ge", 0.501, 0.7538, 0.3611], ["Ge", 0.1264, 0.1236, 0.3174], ["Ge", 0.3736, 0.3764, 0.3174], ["Ge", 0.1264, 0.6236, 0.3174], ["Ge", 0.3736, 0.8764, 0.3174], ["Ge", 0.6264, 0.1236, 0.3174], ["Ge", 0.8736, 0.3764, 0.3174], ["Ge", 0.6264, 0.6236, 0.3174], ["Ge", 0.8736, 0.8764, 0.3174], ["Ge", 0.0014, 0.9986, 0.271], ["Ge", 0.2486, 0.2514, 0.271], ["Ge", 0.0014, 0.4986, 0.271], ["Ge", 0.2486, 0.7514, 0.271], ["Ge", 0.5014, 0.9986, 0.271], ["Ge", 0.7486, 0.2514, 0.271], ["Ge", 0.5014, 0.4986, 0.271], ["Ge", 0.7486, 0.7514, 0.271], ["Ge", 0.3736, 0.1236, 0.2257], ["Ge", 0.3736, 0.6236, 0.2257], ["Ge", 0.8736, 0.1236, 0.2257], ["Ge", 0.8736, 0.6236, 0.2257], ["Si", 0.1264, 0.3764, 0.2257], ["Si", 0.1264, 0.8764, 0.2257], ["Si", 0.6264, 0.3764, 0.2257], ["Si", 0.6264, 0.8764, 0.2257], ["Si", 0.2486, 0.9986, 0.1813], ["Si", 0.2486, 0.4986, 0.1813], ["Si", 0.7486, 0.9986, 0.1813], ["Si", 0.7486, 0.4986, 0.1813], ["Ge", 0.0014, 0.2514, 0.1813], ["Ge", 0.0014, 0.7514, 0.1813], ["Ge", 0.5014, 0.2514, 0.1813], ["Ge", 0.5014, 0.7514, 0.1813], ["Ge", 0.1264, 0.1236, 0.136], ["Ge", 0.3736, 0.3764, 0.136], ["Ge", 0.1264, 0.6236, 0.136], ["Ge", 0.3736, 0.8764, 0.136], ["Ge", 0.6264, 0.1236, 0.136], ["Ge", 0.8736, 0.3764, 0.136], ["Ge", 0.6264, 0.6236, 0.136], ["Ge", 0.8736, 0.8764, 0.136], ["Ge", 0.9994, 0.0018, 0.0903], ["Ge", 0.2528, 0.2473, 0.0906], ["Ge", 0.9965, 0.5013, 0.0874], ["Ge", 0.246, 0.7537, 0.0894], ["Ge", 0.5042, 0.997, 0.0893], ["Ge", 0.7489, 0.2518, 0.0883], ["Ge", 0.4963, 0.502, 0.0902], ["Ge", 0.7572, 0.7445, 0.0888], ["Ge", 0.3754, 0.119, 0.0436], ["Ge", 0.3674, 0.6266, 0.0437], ["Ge", 0.8738, 0.1219, 0.0426], ["Ge", 0.872, 0.6201, 0.035], ["Si", 0.1265, 0.3717, 0.0474], ["Si", 0.1266, 0.884, 0.045], ["Si", 0.6223, 0.3808, 0.0453], ["Si", 0.6367, 0.8752, 0.0466], ["Si", 0.2352, 0.0156, 0.9999], ["Si", 0.2602, 0.4766, 0.0047], ["Si", 0.7631, 0.9838, 0.9996], ["Si", 0.7113, 0.5121, 0.9959], ["Ge", 0.0322, 0.225, 0.0013], ["Ge", 0.9815, 0.7921, 0.9975], ["Ge", 0.4749, 0.2748, 0.0014], ["Ge", 0.53, 0.728, 0.0058], ["Ti", 0.9029, 0.8942, 0.9128], ["O", 0.5004, 0.7875, 0.9527], ["O", 0.3599, 0.382, 0.989], ["O", 0.3749, 0.2634, 0.7157], ["O", 0.5621, 0.778, 0.747], ["Ti", 0.3813, 0.1026, 0.7199], ["N", 0.5295, 0.0407, 0.7002], ["O", 0.6367, 0.9418, 0.7924], ["Ti", 0.6294, 0.9339, 0.7291], ["N", 0.3906, 0.0833, 0.7841], ["Ti", 0.5459, 0.387, 0.6027], ["O", 0.5449, 0.6073, 0.8069], ["Ti", 0.543, 0.6428, 0.9153], ["O", 0.6852, 0.8249, 0.6841], ["O", 0.163, 0.0831, 0.8277], ["O", 0.6705, 0.5664, 0.8917], ["O", 0.2897, 0.7314, 0.7118], ["O", 0.7647, 0.4587, 0.7891], ["O", 0.5727, 0.4049, 0.7395], ["O", 0.8801, 0.3715, 0.4704], ["Ti", 0.7674, 0.8718, 0.5512], ["Ti", 0.9405, 0.2096, 0.9013], ["Ti", 0.8744, 0.0487, 0.6892], ["Ti", 0.6568, 0.0704, 0.9071], ["O", 0.7184, 0.4209, 0.6188], ["O", 0.0565, 0.5411, 0.4906], ["O", 0.0372, 0.8781, 0.8667], ["O", 0.379, 0.8655, 0.4707], ["O", 0.2003, 0.576, 0.64], ["O", 0.5584, 0.2771, 0.6595], ["O", 0.4282, 0.5216, 0.9087], ["O", 0.3737, 0.2078, 0.8629], ["O", 0.1457, 0.6325, 0.8751], ["O", 0.2161, 0.3449, 0.7992], ["O", 0.1583, 0.2881, 0.6165], ["Ti", 0.5985, 0.1097, 0.6409], ["O", 0.2821, 0.9011, 0.8737], ["O", 0.4705, 0.7132, 0.6513], ["Ti", 0.2962, 0.9688, 0.816], ["O", 0.5669, 0.5246, 0.5686], ["Ti", 0.3292, 0.8202, 0.5331], ["N", 0.873, 0.6411, 0.6375], ["O", 0.9602, 0.8508, 0.7839], ["O", 0.8863, 0.0473, 0.8225], ["O", 0.5769, 0.3509, 0.8756], ["O", 0.4267, 0.3323, 0.5678], ["Ti", 0.2559, 0.5492, 0.9077], ["O", 0.2976, 0.7191, 0.9221], ["N", 0.9859, 0.1659, 0.6962], ["O", 0.5176, 0.766, 0.8727], ["O", 0.7392, 0.0292, 0.5509], ["Ti", 0.4944, 0.8247, 0.604], ["O", 0.6246, 0.1983, 0.7735], ["O", 0.8484, 0.434, 0.8695], ["O", 0.6915, 0.2316, 0.4962], ["O", 0.7541, 0.9509, 0.8954], ["O", 0.2639, 0.0683, 0.6804], ["Ti", 0.9622, 0.6945, 0.7759], ["O", 0.1181, 0.6502, 0.7667], ["O", 0.7303, 0.8118, 0.498], ["O", 0.2989, 0.1352, 0.5903], ["N", 0.6031, 0.6106, 0.4784], ["Ti", 0.1108, 0.4517, 0.6174], ["O", 0.9833, 0.4211, 0.6595], ["O", 0.2341, 0.2513, 0.5092], ["O", 0.879, 0.6772, 0.7271], ["O", 0.4539, 0.3565, 0.8053], ["O", 0.1945, 0.5275, 0.9615], ["Ti", 0.2756, 0.2887, 0.5644], ["Ti", 0.3237, 0.6034, 0.676], ["Ti", 0.2707, 0.7389, 0.7695], ["O", 0.8017, 0.3579, 0.7048], ["O", 0.3891, 0.8224, 0.7997], ["Ti", 0.4298, 0.3326, 0.8987], ["O", 0.0564, 0.7978, 0.9444], ["O", 0.3355, 0.8365, 0.5922], ["O", 0.1998, 0.9236, 0.5285], ["Ti", 0.6269, 0.1327, 0.535], ["O", 0.4567, 0.566, 0.7171], ["N", 0.0162, 0.4133, 0.7606], ["Ti", 0.5745, 0.6837, 0.6974], ["Ti", 0.8419, 0.7593, 0.6785], ["O", 0.9907, 0.2818, 0.95], ["O", 0.6822, 0.0634, 0.9673], ["O", 0.436, 0.4626, 0.643], ["O", 0.1829, 0.886, 0.7857], ["O", 0.9271, 0.8962, 0.6778], ["O", 0.0879, 0.0116, 0.604], ["O", 0.7548, 0.424, 0.9575], ["O", 0.4943, 0.2495, 0.9446], ["Ti", 0.8052, 0.4879, 0.6572], ["Ti", 0.9094, 0.394, 0.8094], ["O", 0.0774, 0.7261, 0.5598], ["O", 0.6623, 0.7902, 0.5854], ["Ti", 0.4631, 0.5012, 0.7789], ["Ti", 0.4033, 0.8861, 0.9174], ["Ti", 0.1986, 0.2601, 0.8448], ["O", 0.2477, 0.476, 0.7122], ["O", 0.2168, 0.457, 0.5648], ["Ti", 0.0278, 0.9681, 0.8183], ["N", 0.401, 0.4105, 0.4765], ["O", 0.9027, 0.8382, 0.5815], ["Ti", 0.1732, 0.4811, 0.7628], ["Ti", 0.7224, 0.3862, 0.901], ["O", 0.965, 0.0588, 0.9113], ["O", 0.3055, 0.9498, 0.9611], ["O", 0.4888, 0.7612, 0.5445], ["Ti", 0.6243, 0.6487, 0.5409], ["O", 0.7517, 0.0866, 0.6507], ["O", 0.8408, 0.2542, 0.7891], ["N", 0.61, 0.6101, 0.9763], ["O", 0.5052, 0.0029, 0.9069], ["Ti", 0.0621, 0.9049, 0.5589], ["O", 0.313, 0.5774, 0.7885], ["O", 0.0103, 0.5182, 0.5787], ["O", 0.9724, 0.9625, 0.5137], ["O", 0.8638, 0.7327, 0.8972], ["O", 0.0335, 0.2799, 0.8552], ["N", 0.8654, 0.8928, 0.9748], ["O", 0.1432, 0.1184, 0.9839], ["Ti", 0.919, 0.6626, 0.5806], ["Ti", 0.4714, 0.3741, 0.6929], ["O", 0.7286, 0.7328, 0.8242], ["Ti", 0.9654, 0.3238, 0.7082], ["O", 0.5347, 0.9802, 0.6127], ["Ti", 0.7342, 0.079, 0.8], ["Ti", 0.5728, 0.7713, 0.8139], ["O", 0.2583, 0.3853, 0.8875], ["Ti", 0.1615, 0.7812, 0.8979], ["O", 0.6029, 0.2085, 0.5871], ["O", 0.5169, 0.0409, 0.505], ["Ti", 0.7164, 0.3373, 0.7565], ["Ti", 0.1877, 0.1179, 0.6299], ["Ti", 0.1465, 0.586, 0.5346], ["O", 0.9314, 0.5915, 0.821], ["O", 0.7736, 0.0297, 0.7381], ["O", 0.7931, 0.6325, 0.5467], ["N", 0.26, 0.6856, 0.5048], ["O", 0.7719, 0.2207, 0.903], ["O", 0.6905, 0.5802, 0.6872], ["Ti", 0.807, 0.6297, 0.86], ["O", 0.6258, 0.1195, 0.8463], ["Ti", 0.491, 0.1967, 0.8139]]}, "definitions": "The barrier for holes is the channel's valence edge less the insulator's, and that for electrons is the insulator's conduction edge less the channel's. By our own rule, the glass's valence edge passes over one filled level for every 20 anions, which in oxides usually puts it 0.2 to 0.7 eV under the highest, and with nitrogen can put it further. Its conduction edge passes over up to as many empty levels that are spread over fewer than ten atoms.", "run_times": ["r²SCAN and HSE06 on the channel's crystal in our DFT code (8 atoms): 227 s on 16 vCPUs (AMD EPYC).", "melt, quench and vibrations of the glass with PET-MAD, 6 runs (105 atoms): 2,280 to 2,873 s each on 4 vCPUs (AMD EPYC).", "r²SCAN relaxation of the glass in our DFT code, 6 runs (105 atoms): 161 to 489 s each on 16 vCPUs (AMD EPYC).", "levels of the glass in our DFT code, once with HSE06 and twice with dielectric-dependent PBE0, 6 runs (105 atoms): 326 to 529 s each on 16 vCPUs (AMD EPYC, Intel Xeon).", "melt and quench of the insulator on the channel with PET-MAD, 10 runs (231 atoms): 1,015 to 1,447 s each on 16 vCPUs (AMD EPYC).", "r²SCAN relaxation of the stack in our DFT code, 10 runs (231 atoms): 223 to 638 s each on 16 vCPUs (AMD EPYC, Intel Xeon)."]}